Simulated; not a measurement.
{"material": "amorphous SiO₂/largely crystalline HfO₂ with an oxide layer of 50% Sr and 50% V", "family": "dipole layers between amorphous silica and largely crystalline hafnia", "design": {"dopant": "V", "codopant": "Sr", "share": 50}, "added_cations_1e14_per_cm2": {"Sr": 3.63, "V": 3.63}, "method": "Learned potentials made this structure. NEP89 quenched the two films, and PET-MAD relaxed them, and then, with every mass set to 25 u, melted the middle of the stack at 5000 K, held it at 3200 K for 4.5 ps, cooled it to 1400 K in 9 ps and then to 100 K, and relaxed it. r²SCAN at 500 eV (PAW, Γ point, dipole correction) then relaxed it for up to 12 steps, towards 0.12 eV/Å. Atoms tagged 0 stayed where the potentials put them, and those tagged 2 moved as one body. The undoped stacks' and crystalline oxides' values were calculated beforehand in the DFT code, with the same PAW files. A threshold shift is the vacuum step of a blank, which is the same stack with a layer of HfO₂, less this stack's.", "check_against_measurements": "This method missed its check: for six elements, differences between mean shifts were 0.32 V off, where 0.25 was allowed and predicting no change gives 0.44. That supports a large change's direction, and not its size. The other quantities are unchecked. Measured with Sr alone, in other stacks: the most negative of five caps of unknown dose (Kirsch et al., Applied Physics Letters, 2008), whose shifts were 0.25 to 0.6 V in size (Sivasubramani et al., VLSI Symposium 2007). No measured shift was compared for V.", "limits": "There is no silicon channel, gate metal or fixed charge, and the layer was put at the interface by hand. The potentials have no explicit long-range electrostatics. PET-MAD's energies favour large dipoles more than r²SCAN's do, so it probably exaggerates differences between layers. The slab's free faces can set its gap. The melt's height is fixed by an assumed volume for each oxide, which the added thickness mostly repeats.", "note": "This is one small glass. Its step scatters from glass to glass by 0.6 to 1.2 V, depending on the layer, so only the mean of many is a prediction. A state's shares are as the DFT code divides it among the atoms, and another division would give other shares.", "zero_of_the_shifts": "The blank only adds HfO₂ to HfO₂, which should shift nothing, yet its vacuum step lies 0.26 ± 0.05 V from that of the stack with no layer, for an unknown cause. So the zero of these shifts is unsure by about that much, and those from the blank were mostly more negative than the measured ones.", "threshold_shift_of_all_cells_V": {"mean": -0.648, "standard_error": 0.08, "cells": 126, "mean_from_the_stack_with_no_layer": -0.387}, "r2SCAN": {"vacuum_step_hafnia_less_silica_eV": 0.318, "slab_gap_eV": 1.217, "highest_filled_state_shares": {"O": 0.95, "Si": 0.0, "Hf": 0.04, "Sr": 0.0, "V": 0.0}, "lowest_empty_state_shares": {"O": 0.27, "Si": 0.02, "Hf": 0.0, "Sr": 0.01, "V": 0.7}, "threshold_shift_V": -1.888, "largest_force_left_eV_per_angstrom": 0.118, "dopants": {"Sr": {"effective_coordination_number": 4.95, "oxygen_bond_angstrom": 2.503, "share_of_its_oxygens_on_Si": 0.32, "share_of_its_oxygens_on_Hf": 0.63}, "V": {"effective_coordination_number": 3.68, "oxygen_bond_angstrom": 1.714, "share_of_its_oxygens_on_Si": 0.25, "share_of_its_oxygens_on_Hf": 0.38}}, "Si_O_Si_bridges": 44, "oxygens_on_one_Si": 8, "O_O_bonds": 0}, "structure_from_the_learned_potentials": {"cell_angstrom": [10.5, 10.5, 29.0], "elements": "O Si Si O O Si Si O O Si O O O O O O Si Si O O O O O Si O O O O O Si O O Si Si Si O O O O O Si O Si O O Si O Si O O O O O O Si Si Si O Si O Si O O O O O Si Si Si O O O O O O O Hf O O Hf Hf O Hf O Hf O O Hf O O O Hf O O Hf O Hf O O Hf O O O O Hf O O O Hf Hf O O O Hf O Hf O Hf O O O Hf O Hf O Hf O O O Hf O O Hf O O Hf O Hf O O O Hf O O Sr V Sr V O Sr O O O V V O O O O O O Sr O O O O", "tags": "0111011010010010000011001111000001011000110100110100011000110100110110001221211212112121121222211112112222122112222121112112211212111221221121221111111111111111111111", "positions_angstrom": [[3.617, 1.126, 7.136], [0.91, 2.702, 10.046], [6.514, 0.466, 11.055], [7.674, 0.775, 9.901], [2.63, 7.328, 5.309], [7.368, 5.809, 11.319], [2.642, 3.206, 12.596], [6.095, 4.151, 5.546], [7.419, 7.042, 12.396], [1.507, 3.139, 5.932], [9.418, 0.23, 5.763], [2.742, 8.862, 9.694], [2.141, 4.634, 5.693], [0.182, 6.115, 5.755], [5.976, 3.063, 9.965], [10.441, 2.784, 5.599], [6.279, 2.517, 5.736], [1.749, 6.162, 6.085], [7.219, 9.412, 6.614], [8.988, 1.961, 7.686], [5.011, 0.092, 10.41], [1.38, 2.977, 11.584], [2.459, 2.173, 5.035], [8.832, 9.543, 6.715], [6.729, 4.444, 12.089], [4.816, 8.034, 10.948], [8.863, 8.965, 13.605], [2.162, 4.359, 13.599], [9.32, 8.074, 6.319], [2.61, 7.685, 8.404], [4.846, 8.746, 6.076], [6.202, 2.205, 7.335], [6.778, 5.261, 6.536], [8.002, 8.586, 12.21], [9.443, 6.507, 6.691], [10.291, 1.45, 9.882], [6.31, 1.791, 12.046], [1.699, 2.822, 7.526], [9.465, 6.393, 8.322], [7.808, 2.2, 5.284], [9.822, 10.144, 14.194], [6.266, 6.121, 10.156], [3.26, 8.761, 5.852], [0.754, 6.721, 10.222], [5.09, 1.649, 5.019], [9.194, 1.832, 6.061], [2.371, 1.948, 9.6], [3.952, 9.374, 10.729], [9.324, 9.931, 8.214], [8.823, 5.464, 10.703], [3.969, 6.852, 8.718], [2.619, 8.9, 7.33], [6.53, 4.688, 8.036], [3.095, 9.746, 12.062], [5.723, 3.241, 11.55], [3.077, 2.262, 8.163], [6.088, 8.315, 6.982], [6.265, 6.781, 6.492], [10.146, 5.702, 9.699], [2.788, 1.748, 13.378], [3.602, 1.123, 5.505], [4.153, 3.46, 11.954], [8.343, 5.433, 6.192], [1.749, 6.509, 7.692], [8.878, 8.655, 10.921], [6.859, 9.764, 12.079], [5.746, 3.326, 8.413], [9.021, 0.91, 8.953], [5.287, 7.258, 9.603], [5.972, 8.356, 8.614], [3.092, 10.142, 5.002], [4.138, 3.494, 8.263], [4.157, 9.662, 19.748], [0.231, 7.943, 21.974], [0.28, 9.694, 23.929], [6.593, 9.657, 20.387], [1.646, 9.692, 22.454], [9.096, 4.617, 18.293], [5.715, 8.521, 15.741], [6.894, 2.686, 22.473], [0.087, 7.961, 19.838], [5.483, 0.94, 21.984], [7.834, 2.83, 18.51], [4.052, 2.746, 20.194], [9.486, 4.436, 23.565], [10.374, 9.77, 15.682], [8.338, 9.69, 23.995], [10.449, 4.445, 19.85], [9.366, 2.604, 19.821], [8.006, 4.435, 22.186], [6.571, 4.485, 18.38], [6.894, 6.186, 22.472], [3.081, 9.69, 23.989], [8.34, 6.19, 23.994], [1.645, 2.691, 22.452], [7.407, 6.553, 16.644], [5.107, 7.949, 19.874], [1.434, 4.395, 18.495], [1.22, 1.274, 18.014], [6.898, 9.688, 22.468], [9.389, 0.405, 18.127], [9.298, 9.665, 20.274], [5.524, 2.686, 23.945], [5.479, 4.435, 21.986], [1.644, 6.192, 22.454], [2.76, 7.943, 22.17], [9.388, 6.235, 20.158], [8.009, 7.938, 22.181], [9.484, 7.938, 23.564], [5.231, 4.433, 19.918], [1.303, 7.698, 18.156], [5.48, 7.931, 21.986], [8.339, 2.685, 23.998], [9.487, 0.939, 23.563], [5.525, 6.184, 23.945], [2.669, 2.683, 18.687], [0.229, 4.441, 21.973], [5.214, 0.953, 19.787], [6.067, 3.363, 15.823], [8.636, 2.467, 16.692], [0.282, 2.692, 23.93], [10.195, 1.302, 16.485], [4.013, 6.154, 20.034], [4.228, 4.44, 23.567], [5.524, 9.688, 23.936], [2.566, 6.136, 18.512], [6.819, 0.929, 18.48], [2.763, 0.94, 22.168], [6.6, 2.753, 20.308], [4.228, 7.939, 23.567], [1.326, 9.702, 20.222], [1.401, 6.238, 20.284], [0.099, 0.825, 19.825], [2.759, 4.444, 22.171], [0.28, 6.19, 23.931], [7.912, 9.657, 18.846], [0.234, 0.946, 21.973], [4.229, 0.938, 23.565], [4.882, 5.888, 15.891], [1.379, 2.56, 20.318], [8.011, 0.938, 22.178], [7.894, 6.205, 18.718], [3.082, 2.691, 23.981], [3.082, 6.193, 23.986], [2.864, 9.686, 17.652], [4.741, 4.198, 16.378], [0.563, 9.003, 10.819], [5.766, 7.258, 16.696], [9.09, 7.96, 18.311], [8.108, 3.381, 14.536], [0.798, 2.895, 15.765], [2.788, 10.004, 14.889], [3.969, 4.342, 18.133], [1.163, 4.46, 15.127], [2.381, 0.075, 13.455], [4.162, 7.46, 17.887], [6.6, 6.192, 20.325], [3.444, 3.508, 15.706], [1.662, 5.677, 16.203], [9.303, 1.144, 14.431], [0.255, 4.115, 9.525], [10.088, 7.215, 16.158], [4.001, 1.278, 18.158], [0.655, 10.201, 13.163], [6.529, 8.041, 18.404], [10.138, 5.027, 14.678]]}, "structure_after_r2SCAN": {"cell_angstrom": [10.5, 10.5, 29.0], "elements": "O Si Si O O Si Si O O Si O O O O O O Si Si O O O O O Si O O O O O Si O O Si Si Si O O O O O Si O Si O O Si O Si O O O O O O Si Si Si O Si O Si O O O O O Si Si Si O O O O O O O Hf O O Hf Hf O Hf O Hf O O Hf O O O Hf O O Hf O Hf O O Hf O O O O Hf O O O Hf Hf O O O Hf O Hf O Hf O O O Hf O Hf O Hf O O O Hf O O Hf O O Hf O Hf O O O Hf O O Sr V Sr V O Sr O O O V V O O O O O O Sr O O O O", "tags": "0111011010010010000011001111000001011000110100110100011000110100110110001221211212112121121222211112112222122112222121112112211212111221221121221111111111111111111111", "positions_angstrom": [[3.617, 1.126, 7.136], [0.888, 2.659, 10.017], [6.485, 0.443, 11.008], [7.649, 0.777, 9.874], [2.63, 7.328, 5.309], [7.339, 5.756, 11.287], [2.624, 3.203, 12.535], [6.095, 4.151, 5.546], [7.406, 7.01, 12.327], [1.507, 3.139, 5.932], [9.418, 0.23, 5.763], [2.684, 8.816, 9.711], [2.141, 4.634, 5.693], [0.182, 6.115, 5.755], [5.992, 3.043, 9.949], [10.441, 2.784, 5.599], [6.279, 2.517, 5.736], [1.749, 6.162, 6.085], [7.219, 9.412, 6.614], [8.988, 1.961, 7.686], [4.981, 0.063, 10.361], [1.355, 2.952, 11.542], [2.459, 2.173, 5.035], [8.832, 9.543, 6.715], [6.7, 4.406, 12.068], [4.796, 8.021, 10.934], [8.953, 8.887, 13.389], [2.104, 4.357, 13.508], [9.32, 8.074, 6.319], [2.61, 7.685, 8.404], [4.846, 8.746, 6.076], [6.202, 2.205, 7.335], [6.778, 5.261, 6.536], [7.997, 8.535, 12.06], [9.443, 6.507, 6.691], [10.273, 1.42, 9.88], [6.239, 1.748, 12.012], [1.699, 2.822, 7.526], [9.465, 6.393, 8.322], [7.808, 2.2, 5.284], [9.819, 10.081, 14.076], [6.232, 6.088, 10.135], [3.26, 8.761, 5.852], [0.746, 6.585, 10.244], [5.09, 1.649, 5.019], [9.194, 1.832, 6.061], [2.36, 1.914, 9.577], [3.924, 9.352, 10.714], [9.324, 9.931, 8.214], [8.776, 5.382, 10.656], [3.969, 6.852, 8.718], [2.619, 8.9, 7.33], [6.53, 4.688, 8.036], [3.098, 9.709, 12.059], [5.69, 3.212, 11.524], [3.077, 2.262, 8.163], [6.088, 8.315, 6.982], [6.265, 6.781, 6.492], [10.11, 5.625, 9.68], [2.82, 1.749, 13.302], [3.602, 1.123, 5.505], [4.118, 3.481, 11.871], [8.343, 5.433, 6.192], [1.749, 6.509, 7.692], [8.821, 8.563, 10.732], [6.871, 9.731, 12.001], [5.746, 3.326, 8.413], [9.012, 0.894, 8.949], [5.285, 7.253, 9.598], [5.972, 8.356, 8.614], [3.092, 10.142, 5.002], [4.138, 3.494, 8.263], [3.992, 9.469, 19.584], [0.036, 7.752, 21.814], [0.084, 9.503, 23.768], [6.414, 9.47, 20.216], [1.45, 9.502, 22.293], [8.946, 4.454, 18.132], [5.58, 8.329, 15.531], [6.699, 2.495, 22.312], [-0.087, 7.776, 19.69], [5.288, 0.75, 21.823], [7.66, 2.66, 18.373], [3.884, 2.567, 20.047], [9.291, 4.246, 23.404], [10.352, 9.642, 15.542], [8.143, 9.499, 23.834], [10.289, 4.266, 19.693], [9.201, 2.417, 19.642], [7.81, 4.245, 22.025], [6.411, 4.319, 18.227], [6.699, 5.996, 22.312], [2.886, 9.5, 23.828], [8.145, 5.999, 23.834], [1.45, 2.501, 22.291], [7.276, 6.393, 16.472], [4.944, 7.757, 19.71], [1.283, 4.203, 18.348], [1.087, 1.105, 17.872], [6.702, 9.497, 22.307], [9.269, 0.176, 17.953], [9.119, 9.486, 20.13], [5.329, 2.495, 23.784], [5.284, 4.244, 21.825], [1.449, 6.002, 22.293], [2.565, 7.752, 22.009], [9.204, 6.053, 20.012], [7.814, 7.747, 22.02], [9.289, 7.748, 23.403], [5.058, 4.258, 19.764], [1.136, 7.514, 18.002], [5.285, 7.741, 21.825], [8.144, 2.495, 23.837], [9.291, 0.748, 23.402], [5.33, 5.993, 23.784], [2.523, 2.505, 18.549], [0.034, 4.25, 21.812], [5.058, 0.763, 19.627], [5.978, 3.189, 15.722], [8.549, 2.302, 16.587], [0.086, 2.501, 23.769], [10.1, 1.151, 16.397], [3.836, 5.963, 19.863], [4.032, 4.249, 23.406], [5.328, 9.497, 23.775], [2.4, 5.954, 18.338], [6.68, 0.753, 18.32], [2.568, 0.749, 22.007], [6.425, 2.569, 20.138], [4.032, 7.748, 23.406], [1.155, 9.515, 20.041], [1.218, 6.046, 20.112], [-0.069, 0.637, 19.686], [2.563, 4.254, 22.01], [0.085, 5.999, 23.77], [7.758, 9.477, 18.693], [0.038, 0.755, 21.812], [4.034, 0.748, 23.404], [4.768, 5.7, 15.713], [1.202, 2.371, 20.158], [7.816, 0.748, 22.017], [7.736, 6.024, 18.571], [2.887, 2.5, 23.82], [2.887, 6.002, 23.825], [2.676, 9.509, 17.548], [4.628, 4.027, 16.228], [0.552, 8.776, 10.978], [5.633, 7.093, 16.525], [8.935, 7.778, 18.16], [8.058, 3.301, 14.508], [0.737, 2.779, 15.666], [2.768, 10.005, 14.845], [3.822, 4.149, 17.952], [1.126, 4.344, 15.058], [2.387, 0.093, 13.417], [4.02, 7.273, 17.7], [6.419, 6.021, 20.16], [3.35, 3.349, 15.498], [1.639, 5.549, 16.142], [9.244, 1.049, 14.314], [0.208, 4.051, 9.468], [10.001, 7.082, 16.07], [3.855, 1.096, 18.005], [0.676, 10.246, 13.088], [6.371, 7.868, 18.228], [10.102, 4.933, 14.614]]}, "run_times": ["melt and quench of 2 cells with the learned potential PET-MAD, 64 runs (166 atoms): 2,007 to 5,670 s each on 4 vCPUs (AMD EPYC, Intel Xeon).", "r²SCAN relaxation, 128 runs (166 atoms): 115 to 1,144 s each on 16 vCPUs (AMD EPYC, Intel Xeon).", "HSE06 single point, 4 runs (166 atoms): 723 to 1,045 s each on 16 vCPUs (AMD EPYC, Intel Xeon)."]}